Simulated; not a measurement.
{"formula": "K3Cu3Ta2Se8", "space_group": "C2/c", "property": "band gap", "method": {"name": "HSE06, without phonons or spin–orbit coupling, but for the values that name the coupling", "program": "dft", "known_error": "In our tests on nine compounds of Cu with an early transition metal, HSE06 was usually too wide, by 0.3 eV on average, and in two such oxides of Ag it was within 0.25."}, "notes": ["HSE06's band edges were sought on its k-mesh, at points where the ground state's bands lie at or near their edges, and where its own levels pointed to a narrower gap. So a place that symmetry doesn't fix is usually taken from those bands, and is only rough.", "The change that spin–orbit coupling makes to the gap is from HSE06 made self-consistent with it.", "Coordinates of k are in the reciprocal axes of the conventional cell."], "structure": {"cell": {"a": 24.101, "b": 5.666, "c": 14.839, "beta": 121.82}, "sites": [["K", "4a", 0, 0, 0], ["K", "8f", 0.1876, 0.4726, 0.0903], ["Cu", "4e", 0, 0.7354, 0.25], ["Cu", "8f", 0.1236, 0.2285, 0.2802], ["Ta", "8f", 0.1261, 0.272, 0.7802], ["Se", "8f", 0.0343, 0.4863, 0.154], ["Se", "8f", 0.093, 0.0296, 0.879], ["Se", "8f", 0.1588, 0.0208, 0.6853], ["Se", "8f", 0.2156, 0.4789, 0.3964]], "relaxed_in": "r²SCAN+rVV10", "starting_structure": "a calculated one from the Materials Project"}, "values": {"band_gap_eV": 2.71, "gap_type": "indirect", "valence_top_at": "zone-boundary point k = (0.5, 0.5, 0)", "conduction_bottom_at": "zone-boundary point k = (1, 0, 0)", "least_direct_gap_eV": 2.82, "least_direct_gap_at": "near k = (0, 0.49, 0)", "band_gap_with_spin_orbit_eV": 2.67, "least_direct_gap_with_spin_orbit_eV": 2.78}, "ground_state": {"method": "r²SCAN+rVV10", "program": "dft", "energy_above_hull_meV_per_atom": 0, "band_gap_eV": 2.05, "band_gap_with_spin_orbit_eV": 2.01, "magnetic_order": "none"}, "run_times": {"this_property": ["HSE06 single point with band energies, 2 runs (32 atoms): 34 s (9 k-points, bands at 4 k-points) and 52 s (12 k-points, bands at 7 k-points) on 32 vCPUs (AMD EPYC).", "HSE06+SOC single point with band energies (32 atoms, 9 k-points, bands at 4 k-points): 12 min on 32 vCPUs (Intel Xeon).", "Together these used 7.1 vCPU-hours."]}}